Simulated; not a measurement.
{"formula": "MgCu2Zn2", "space_group": "R-3m", "property": "electric field gradients and quadrupole couplings", "method": {"name": "r²SCAN", "program": "dft", "known_error": "In our tests on 74 crystals, 83 quadrupole couplings of various elements lay typically 10% from the measured ones, and within 25% four times in five, though small ones can be far off."}, "notes": ["The gradients are for atoms at rest. Vzz is the tensor's principal value of largest size. A coupling is the size of eQVzz/h, for the isotope's tabulated quadrupole moment Q (Stone, IAEA, INDC(NDS)-0833, 2021)."], "caution": "Some of these results are doubtful; see the notes after them.", "values": {"sites": {"Mg": {"Vzz_1e21_V_per_m2": 0.72, "asymmetry": 0.0, "isotope": "25Mg", "quadrupole_coupling_size_MHz": 3.44, "highest_NQR_line_MHz": 1.03}, "Cu": {"Vzz_1e21_V_per_m2": -1.44, "asymmetry": 0.0, "Vzz_axis": "along c (along its bonds to Cu and Zn)", "isotope": "63Cu", "quadrupole_coupling_size_MHz": 7.68, "highest_NQR_line_MHz": 3.84}, "Zn": {"Vzz_1e21_V_per_m2": 0.79, "asymmetry": 0.0, "isotope": "67Zn", "quadrupole_coupling_size_MHz": 2.32, "highest_NQR_line_MHz": 0.696}}}, "structure": {"cell": {"a": 4.26, "c": 13.034}, "sites": [["Mg", "3a", 0, 0, 0], ["Cu", "6c", 0, 0, 0.4071], ["Zn", "6c", 0, 0, 0.2111]], "relaxed_in": "r²SCAN", "starting_structure": "a calculated one from the Alexandria database"}, "ground_state": {"method": "r²SCAN", "program": "dft", "energy_above_hull_meV_per_atom": 70, "magnetic_order": "none"}, "notes_on_the_results": {"notes": ["By Löwdin's projections, Cu's d orbitals hold 9.84 electrons, and dxy + dx²−y² − (dxz + dyz)/2 − dz² is +0.01, with z along the axis of Vzz. These counts move charge from anions to cations, so they compare only between sites with like neighbours, and to about 0.03 electron. A positive imbalance makes Vzz more positive, but uneven p orbitals, which aren't counted, often outweigh it.", "At Mg and Zn, a coarser mesh of k-points may change the gradient by up to a quarter, or by 0.04 × 10²¹ V/m² where it is small."]}, "run_times": {"this_property": ["r²SCAN single point with electric field gradients (5 atoms, 6,400 k-points): 12 s on 16 vCPUs (AMD EPYC).", "r²SCAN single point with electric field gradients (5 atoms, 2,700 k-points): 15 s on 4 vCPUs (AMD EPYC).", "r²SCAN single point (5 atoms, 1,600 k-points): 16 s on 4 vCPUs (AMD EPYC).", "Together these used 5.3 vCPU-minutes."]}}